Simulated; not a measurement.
{"formula": "Ag2V2O7", "space_group": "C2/m", "property": "a calculation that gave no result", "of": {"calculation": "magnetocrystalline anisotropy", "settings": {"functional": "r2SCAN", "self-consistent": false}}, "method": {"name": "magnetocrystalline anisotropy, for the crystal as relaxed in r²SCAN", "program": "dft"}, "notes": ["The remaining notes are on the crystal's structure and ground state.", "r²SCAN can choose the wrong magnetic order, or give one to a crystal that really has none."], "caution": "The crystal's structure or ground state is in some doubt; see the notes after the results.", "structure": {"cell": {"a": 7.785, "b": 8.852, "c": 4.986, "beta": 109.81}, "sites": [["Ag", "4g", 0, 0.3094, 0], ["V", "4i", 0.2008, 0, 0.4148], ["O", "2c", 0, 0, 0.5], ["O", "4i", 0.3827, 0, 0.7373], ["O", "8j", 0.2046, 0.1556, 0.2255]], "relaxed_in": "r²SCAN", "starting_structure": "a calculated one from the Alexandria database"}, "ground_state": {"method": "r²SCAN", "program": "dft", "energy_above_hull_meV_per_atom": 59, "magnetic_order": "antiferromagnetic"}, "notes_on_the_results": {"notes": ["The anisotropy is not settled, since second variation couldn't be solved, and self-consistent runs alone aren't made for an order of so low a symmetry. The finest k-mesh has 100 points, with a smearing of 0.05 eV.", "The remaining notes are on the crystal's structure and ground state.", "Another structure of this formula, one built by analogy with a form of Cu₂V₂O₇, in space group C2/c, lies 6 meV per atom below the crystal.", "Without a U, the gap in r²SCAN of a compound with moments on an open d shell can be several times too narrow."]}, "run_times": {"this_calculation": ["r²SCAN single point with force-theorem magnetic anisotropy, stopped by an error (11 atoms, 100 k-points, spin-polarised): 35 s on 16 vCPUs (AMD EPYC).", "r²SCAN single point (11 atoms, 100 k-points, spin-polarised): 57 s on 4 vCPUs (AMD EPYC).", "pymatgen, Ewald sums of magnetic dipoles: 1 s on 4 vCPUs (AMD EPYC).", "Together these used 13 vCPU-minutes."]}}